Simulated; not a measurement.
{"formula": "SrTi2As2O", "space_group": "P4/mmm", "property": "magnetic ground state among collinear orders", "method": {"name": "r²SCAN", "program": "dft", "known_error": "On metals with no moment on V to Ni or in an f shell in our tests, it told rightly whether a magnet has a net moment or is an antiferromagnet in 4 of 7, gave moments to 7 of 18 that have no magnetic order, and made weak magnets' moments several times too large. Its competing phases and elements may have used any of our builds. Put on one zero, their energies agreed within 0.13 meV per atom in nine of ten, but about one magnetic run in fifty ended in another state."}, "notes": ["The moments are spins alone, and a site's is that within a sphere whose radius is about 0.4 of its atom's shortest bond."], "caution": "Some of these results are doubtful; see the notes after them.", "structure": {"cell": {"a": 4.015, "c": 7.127}, "sites": [["Sr", "1a", 0, 0, 0], ["Ti", "2e", 0, 0.5, 0.5], ["As", "2h", 0.5, 0.5, 0.2476], ["O", "1b", 0, 0, 0.5]], "relaxed_in": "r²SCAN", "starting_structure": "a calculated one, made by putting other elements into a structure from the Materials Project or the Crystallography Open Database and relaxing it with the learned potential PET-OMat"}, "values": {"magnetic_order": "antiferromagnetic", "kind_of_order_is_decided_in_this_method": true, "net_moment_μB_per_formula_unit": 0.0, "site_moments_μB": {"Ti": [0.41, -0.41], "As": [0.04, -0.04, 0.0]}, "list_of_orders": [{"order": "the ground state's order (spins opposed in half of the Ti–Ti pairs at 2.84 Å, half at 4.01 Å and all at 7.13 Å)", "energy_meV_per_magnetic_atom": -17.6}, {"order": "spins opposed in half of the Ti–Ti pairs at 4.01 Å and none at 7.13 Å (0.5 μB on only half of the Ti)", "energy_meV_per_magnetic_atom": -11.7}, {"order": "spins opposed in none of the Ti–Ti pairs at 2.84 Å, none at 4.01 Å and all at 7.13 Å", "energy_meV_per_magnetic_atom": -4.0}, {"order": "parallel spins", "energy_meV_per_magnetic_atom": 0}]}, "ground_state": {"method": "r²SCAN", "program": "dft", "energy_above_hull_meV_per_atom": 31}, "notes_on_the_results": {"notes": ["By their coarse meshes of k-points, the list's energies can be several meV off.", "Spins are opposed in half of the Ti–Ti pairs at 2.84 Å and in half at 4.02 Å. The pairs that O bridges at over 140° are Ti–O–Ti at 4.02 Å (180°), all opposed. DFT often gives a metal weak moments that the real one lacks, so this one's may not be real.", "This is the lowest state found from nine collinear starts. The list's distances and energies, per Ti, are from rougher runs with fewer k-points, on the structure relaxed from parallel spins. With the two compared states relaxed and with the full k-points, this state lies 23 meV per Ti below parallel spins. The list leaves out the state without moments, which lies at +3.0.", "In its magnetic order, a distortion shifts atoms by up to 0.02 Å, which is averaged out in the structure that is given."]}}